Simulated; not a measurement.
{"series": "Loss of O2CH from M(NMe2)3(O2CH) as a radical, in the gas", "what_changes": "the central atom, M", "about": "These values are gathered from the members' own records, and the series may have further members that aren't given here. A pair of members is compared in the methods that have both. The methods disagree on it if two put it in opposite orders, each by more than any stated margin, and it's otherwise too close to tell if one is within that margin. Signs are counted likewise. A percentage is null where the mean size is within the margin. Agreement between methods doesn't show that they're right.", "quantities": [{"quantity": "the reaction's enthalpy at 298 K, in kJ/mol", "methods_and_checks": [{"for": ["Ti(NMe2)3(O2CH)", "Zr(NMe2)3(O2CH)", "Hf(NMe2)3(O2CH)"], "about": "Single points, in Gaussian bases, on PBE0-D3(BJ) structures, with shared vibrational and spin–orbit terms. CCSD(T) is in a triple-zeta basis, with MP2's correction to quadruple zeta. A member may never have been made. The check that follows covers only the members that are marked as within it. On 30 measured transition metals' bond enthalpies (nearly all to F, Cl or methyl, and none of them to Zr or Hf), ωB97M-V is off by a mean of 18 kJ/mol (4.8%), and passes the marks that were set beforehand."}, {"for": ["Si(NMe2)3(O2CH)"], "about": "Single points, in Gaussian bases, on PBE0-D3(BJ) structures, with shared vibrational and spin–orbit terms. CCSD(T) is in a triple-zeta basis, with MP2's correction to quadruple zeta. A member may never have been made. The check that follows covers only the members that are marked as within it. On 36 measured main-group bond enthalpies (nearly all to H, halogens or alkyls, and none of them to Ga or In), ωB97M-V is off by a mean of 10 kJ/mol (3.1%), and passes the marks that were set beforehand."}], "members": [{"member": "Ti(NMe2)3(O2CH)", "note": "ωB97M-V's reaction energy is 36 kJ/mol below CCSD(T)'s 533 (both electronic), so the main value is unsure. CCSD(T) is unsure for O2CH, whose T1 diagnostic is 0.050. The DFT code warned of O2CH in CCSD(T) (other roots, reference not lowest), so that method's value is less sure.", "ωB97M-V": 476.8, "PBE0-D3(BJ)": 457.9, "r²SCAN-D4": 464.5, "ωB97M(2)": 502.6, "CCSD(T)": 512.5}, {"member": "Zr(NMe2)3(O2CH)", "note": "CCSD(T) is unsure for O2CH, whose T1 diagnostic is 0.050. The DFT code warned of O2CH in CCSD(T) (other roots, reference not lowest), so that method's value is less sure.", "ωB97M-V": 558.0, "PBE0-D3(BJ)": 519.8, "r²SCAN-D4": 504.5, "ωB97M(2)": 555.0, "CCSD(T)": 558.3}, {"member": "Hf(NMe2)3(O2CH)", "note": "CCSD(T) is unsure for O2CH, whose T1 diagnostic is 0.050. The DFT code warned of O2CH in CCSD(T) (other roots, reference not lowest), so that method's value is less sure.", "ωB97M-V": 577.6, "PBE0-D3(BJ)": 537.5, "r²SCAN-D4": 522.8, "ωB97M(2)": 575.5, "CCSD(T)": 580.7}, {"member": "Si(NMe2)3(O2CH)", "note": "CCSD(T) is unsure for O2CH, whose T1 diagnostic is 0.050. The DFT code warned of O2CH in CCSD(T) (other roots, reference not lowest), so that method's value is less sure.", "ωB97M-V": 542.1, "PBE0-D3(BJ)": 495.4, "r²SCAN-D4": 472.6, "ωB97M(2)": 533.4, "CCSD(T)": 536.6}], "agreement": {"margin": 4.0, "all methods": {"on_each_member's_sign": {"agree": 4, "disagree": 0}, "on_each_pair's_order": {"agree": 6, "disagree": 0}}, "PBE0-D3(BJ) against ωB97M-V": {"on_each_member's_sign": {"agree": 4, "disagree": 0}, "on_each_pair's_order": {"agree": 6, "disagree": 0}, "mean_difference": -36.0, "mean_absolute_difference_as_percent_of_the_mean_size": 6.7, "mean_absolute_difference_in_changes_between_members_as_percent_of_their_mean_size": 26.8}, "r²SCAN-D4 against ωB97M-V": {"on_each_member's_sign": {"agree": 4, "disagree": 0}, "on_each_pair's_order": {"agree": 6, "disagree": 0}, "mean_difference": -47.5, "mean_absolute_difference_as_percent_of_the_mean_size": 8.8, "mean_absolute_difference_in_changes_between_members_as_percent_of_their_mean_size": 54.3}, "ωB97M(2) against ωB97M-V": {"on_each_member's_sign": {"agree": 4, "disagree": 0}, "on_each_pair's_order": {"agree": 6, "disagree": 0}, "mean_difference": 3.0, "mean_absolute_difference_as_percent_of_the_mean_size": 1.8, "mean_absolute_difference_in_changes_between_members_as_percent_of_their_mean_size": 32.8}, "CCSD(T) against ωB97M-V": {"on_each_member's_sign": {"agree": 4, "disagree": 0}, "on_each_pair's_order": {"agree": 6, "disagree": 0}, "mean_difference": 8.4, "mean_absolute_difference_as_percent_of_the_mean_size": 2.1, "mean_absolute_difference_in_changes_between_members_as_percent_of_their_mean_size": 39.7}}}]}